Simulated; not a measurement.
{"formula": "PbWO4", "space_group": "I4_1/a", "property": "relaxed structure and ground state", "method": {"name": "PBEsol", "program": "VASP 6.6.1", "in_general": "The crystal is relaxed with density functional theory in VASP, a plane-wave PAW code, using PBEsol, a GGA functional, with spin. DFT starts from a learned potential's guess (PET-MAD or PET-OMat) where that lies near the starting structure, and from the starting structure too where the guess goes far. A few collinear magnetic orders are tried wherever a moment survives, and the relaxation keeps the starting symmetry unless such an order lowers it. All this is at 0 K, for perfectly ordered crystals, without zero-point energy, spin–orbit coupling, a Hubbard U or long-range dispersion forces. VASP gives the energies, forces and stresses, and our own optimiser moves the atoms and the cell, with the stress corrected for the finite cutoff.", "caveats": ["Spin–orbit coupling, which is left out, may narrow this gap. In our tests on 186 insulators with lead, pooled over methods from PBE and r²SCAN to hybrids and G₀W₀, it took 0.3 eV off the gap in the median, and up to 1.4."]}, "values": {"volume_Å3_per_atom": 14.84, "density_g_per_cm3": 8.49, "formation_energy_eV_per_atom": -1.94, "band_gap_eV": 3.16, "least_direct_gap_eV": 3.28, "magnetic_order": "none"}, "structure": {"origin_choice": 2, "cell": {"a": 5.461, "c": 11.943}, "sites": [["Pb", "4a", 0, 0.25, 0.125], ["W", "4b", 0, 0.25, 0.625], ["O", "16f", 0.1445, 0.0179, 0.7081]], "relaxed_in": "PBEsol", "starting_structure": "a measured one from the Crystallography Open Database", "before_relaxation": {"space_group": "I4_1/a", "origin_choice": 2, "cell": {"a": 5.432, "c": 12.048}, "sites": [["Pb", "4a", 0, 0.25, 0.125], ["W", "4b", 0, 0.25, 0.625], ["O", "16f", 0.1416, 0.0158, 0.7092]]}}, "measured": ["Measured at 290 K: a = 5.432 Å and c = 12.048 Å (Chipaux et al., Journal of Alloys and Compounds, 2001; COD 9009813). The relaxed volume is 0.2% larger. In the measured cell, the relaxed fractional coordinates put every atom within 0.03 Å of its measured place."], "notes_on_the_results": {"notes": ["Relaxed PbWO₄: space group I4_1/a, 12 atoms in the primitive cell, 14.84 Å³ per atom, 8.49 g/cm³", "Neighbours: Pb has 8 O (4 at 2.60 and 4 at 2.63 Å) [PbO₈ triangular dodecahedron]. W has 4 O at 1.79 Å [WO₄ tetrahedron]. O has 1 W at 1.79 Å and 2 Pb at 2.60 and 2.63 Å. The shortest Pb–W distance is 3.86 Å.", "Formation energy: −1.940 eV per atom, from fcc Pb (space group Fm-3m), bcc W (space group Im-3m) and O₂ molecules.", "Magnetism: no moments survive from a start with parallel spins.", "Band gap (PBEsol): 3.16 eV, indirect, from a point near k = (0.33, 0.39, 0) to a point near k = (0.47, 0.01, 0). The least direct gap is 3.28 eV, at a point near k = (0.46, 0, 0). Spin–orbit coupling, which is left out, may narrow this gap. In our tests on 186 insulators with lead, pooled over methods from PBE and r²SCAN to hybrids and G₀W₀, it took 0.3 eV off the gap in the median, and up to 1.4. Here k is in the reciprocal axes of the conventional cell."]}, "run_times": {"this_calculation": ["VASP, PBEsol single point (12 atoms, 32 k-points, spin-polarised, light settings): 38 s on 16 vCPUs (AMD EPYC).", "The learned potential PET-OMat, finite-difference Hessian to precondition DFT's relaxation, 2 runs (12 atoms): 9 to 10 s each on 4 vCPUs (AMD EPYC).", "VASP, PBEsol relaxation, 2 runs (12 atoms): 85 s (32 k-points, 4 steps) and 2.3 min (128 k-points, 3 steps) on 16 vCPUs (AMD EPYC).", "VASP, PBEsol single point with band energies (12 atoms, 75 k-points, bands at 86 k-points): 83 s on 16 vCPUs (AMD EPYC).", "Together these used 92 vCPU-minutes."]}}